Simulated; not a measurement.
{"formula": "LiMgInO3", "space_group": "Imm2", "property": "Bader charges", "method": {"name": "r²SCAN, with Bader's analysis of the density", "program": "our DFT code", "known_error": "In our tests on over 100 crystals, our DFT code's and VASP's mean charges of an element differed by 0.01 e in the median, and by about 0.3 e at most, in perchlorates, where our DFT code's match a calculation with all the electrons."}, "notes": ["A Bader charge is not an oxidation state: in a salt it's usually smaller, and in an alloy it also counts how the atoms share the space.", "Our own script averages the atoms' charges, and gives any maximum of the density on a bond between two like atoms of a non-metal or metalloid to those atoms.", "The remaining notes are on the crystal's structure and ground state.", "The gap in r²SCAN is typically 20 to 30% too narrow, by our tests."], "values": {"mean_charges_e": {"Li": 0.9, "Mg": 1.75, "In": 1.9, "O": -1.52}, "mean_basin_volumes_Å3": {"Li": 3.1, "Mg": 4.6, "In": 11.1, "O": 14.2}}, "structure": {"cell": {"a": 3.099, "b": 4.265, "c": 9.291}, "sites": [["Li", "2a", 0, 0, 0], ["Mg", "2a", 0, 0, 0.3484], ["In", "2a", 0, 0, 0.6731], ["O", "2b", 0, 0.5, 0.0069], ["O", "2b", 0, 0.5, 0.3398], ["O", "2b", 0, 0.5, 0.6937]], "relaxed_in": "r²SCAN", "starting_structure": "a calculated one, made by putting other elements into a structure from the Materials Project or the Crystallography Open Database and relaxing it with the learned potential PET-OMat"}, "ground_state": {"method": "r²SCAN", "program": "our DFT code", "energy_above_hull_meV_per_atom": 14, "magnetic_order": "none"}, "run_times": {"this_property": ["Our DFT code, r²SCAN single point with Bader charges (6 atoms, 576 k-points): 13 s on 4 vCPUs (Intel Xeon)."]}}